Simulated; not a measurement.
{"step": "Ru(CH2CHCHCH2)(PhEt)* + O* → Ru(CH2CHCCH2)(PhEt)* + OH*", "covered_by": "O*, 10 in the cell, or 5.9 a nm²", "abbreviations": {"PhEt": "ethylbenzene, C8H10"}, "face": "Ru(10-15)", "about": "Part of a network of reactions for the thermal atomic layer deposition of Ru on itself. The slab was cut from the crystal at rev-vdW-DF2's lattice (a = 2.711, c = 4.276 Å), and is 7.2 Å thick, with its lowest 50% of atoms held. It has narrow (0001) terraces, between steps of both close-packed sorts. In rev-vdW-DF2's tests of this slab with Cl, CO and an adatom, a finer k-mesh than the energies' moved an energy of adsorption by up to 0.01 eV (0.6%), a wider cell (where the site was the same) by 0.01 eV (0.6%), and more held layers by 0.13 eV (7.0%), where the percentages are of those energies' mean size.", "method": "Plane-wave PAW DFT in our DFT code. rev-vdW-DF2 made the structures and vibrations, from starts that learned potentials proposed, and r²SCAN+rVV10, optB88-vdW and RPBE are single points on those structures. optB88-vdW is close kin to rev-vdW-DF2, so their agreement shows little. RPBE has no dispersion, so it binds large fragments too weakly, to the slab and to each other. A star marks what is adsorbed. Energies are electronic, with no zero-point energy unless they say so. PET-MAD ran with D3 dispersion. The slab is Ru100, with its lowest 50 atoms held, in a cell of 1.69 nm² by 25 Å, with a dipole correction. Its k-mesh is 2×2 shifted for structures and 2×2 shifted for energies, which are extrapolated from a Gaussian smearing of 0.2 eV. Each energy had a search for lower electronic states. rev-vdW-DF2's also tested for a magnet, and the other methods have spin only where it found one. In a bond or a structure the slab's atoms are marked (s) and the layer's (l), and z is from the slab's highest atom under the layer alone. Atoms count as bonded within 1.22 times the sum of their covalent radii plus 0.1 Å, and hollows of different stacking aren't told apart. Wavenumbers are with the slab held still, so by the reduced mass the stretch of a bond to one of its atoms is too low, by up to about half where that atom is much the lighter. The layer is held still too, so the stretch of a heavy atom's bond to one of its light atoms can be several times too low. The layer's copies are spectators, and whatever the equation names is added to them. Every structure has that same count, which stay whole on the slab but are arranged anew, and its energy is taken against the layer alone, as its own search arranged it, which needn't be the lowest way. What is added can squeeze the spectators into the rest of a small cell, which can cost more than on a wide face at this coverage. Only a metal atom that is added, bare or in a complex, may bond to spectators, and not if one of its ligands is their like. Any other bond to one counts as another species, and so as another step. Whether such a layer would form, or last at a process's temperature, isn't tested here. Each reactant and product is at its lowest found, in a cell of its own with the whole layer. But Ru(CH2CHCHCH2)(PhEt)* was sought by landing the free molecule, so a lower form may lie behind a barrier. A path may pass through such a form, and the values still count from the given one.", "the_layer_alone_in_rev-vdW-DF2": {"copies_by_their_bonds": {"O to 3 Ru": 8, "O to 2 Ru": 2}}, "search": "The learned potential PET-MAD began 18 scans and 40 guesses with the bonds half made, tried tops in 64 further arrangements of the spectators, and refined the lowest. DFT tried 2 of its lowest paths, and a lower one may exist. Moves between sites, of the spectators too, are taken to be faster than the step.", "known_errors": ["Against 15 barriers of small molecules on Ru, Rh, Ir and NiAl, derived from measurements (three are those of functionals that match molecular beams, one of them RPBE), the mean absolute error was 0.41 eV (46% of the mean size) in rev-vdW-DF2, 0.50 (55%) in r²SCAN+rVV10, 0.35 (39%) in optB88-vdW and 0.16 (18%) in RPBE. On average rev-vdW-DF2 put the 7 from the gas 0.56 eV (77%) too low, the 5 splittings on the surface 0.29 eV (31%) too low and the 3 recombinations 0.28 eV (22%) too high. In rev-vdW-DF2, 29 differences between them of over 0.2 eV (0.87 on average) were 58% off, and 86% had the right sign. So rev-vdW-DF2 missed our pass mark (0.2 eV and 25%, with differences under 50% off and 85% right in sign). RPBE met it. Trends between faces are barely tested. No measured case had a halogen, a precursor or a large ligand, or was on Mo or a silicide.", "In all 26 whole reactions that were checked against tabulated enthalpies (of metal halides, carbonyls and RuO₄), all four methods put the way from the gaseous precursor to the film too far uphill, by a mean 1.6 to 1.9 eV a molecule (47% to 57% of the mean size). Their spread doesn't show this error, and how it's shared among the steps is unknown.", "That check is of clean faces. Among spectators only two values were checked, water's binding among O on Ru and CO's barrier to burning among O on Rh (with 0.44 of a layer, against the measured 0.5), and the mean absolute error was 0.18 eV (20% of the mean size) in rev-vdW-DF2, 0.33 (37%) in r²SCAN+rVV10, 0.18 (21%) in optB88-vdW and 0.27 (30%) in RPBE. These are too few for a pass.", "A lower arrangement may exist. A fragment that is no step's reactant has seldom had such a start.", "Of 161 random states and tops on covered faces, a search twice as long from another seed found one lower by over 0.1 eV for 29 (18%), by 1.12 eV at most, and only a higher one for 25. It found one for 1 of the 2 that had none.", "In 14 random cases with no spin in the narrower cells, VASP's r²SCAN+rVV10 gave the saddles' heights over their two ends within 0.008 eV of this program's on average (1.0% of their mean size), and 0.04 eV at worst."], "outcome": "The top is a saddle that was converged on DFT's forces, with a negative curvature along its mode. DFT relaxations from its two sides gave the structures before and after it. Those could stop at 0.05 eV/Å, so either may be a shelf and no true minimum.", "top_above_the_reactants_eV": {"covered": {"rev-vdW-DF2": 1.73, "r²SCAN+rVV10": 1.73, "optB88-vdW": 1.84}}, "rates": {"about": "By transition-state theory, at kT/h over the highest in free energy of the top and the two sides, with no tunnelling, diffusion or count of equivalent paths. Where two fragments meet, a constant is per site, and is to be multiplied by both coverages. The adsorbate's atoms vibrate harmonically on a rigid slab, with imaginary modes and those under 50 cm⁻¹ raised to that, which understates the entropy of what is loosely bound. They leave out the layer's own vibrations and the entropy of its arrangements. The products apart have no energy here, so no rise to them is counted.", "°C": [200, 300, 400], "forward": {"rev-vdW-DF2_zero_point_change_to_the_top_eV": -0.15, "rev-vdW-DF2_prefactor_over_the_top_at_300_°C_per_s": "7.1e+12", "log10_rate_constant_per_s": {"rev-vdW-DF2": [-4.0, -1.0, 1.1], "r²SCAN+rVV10": [-4.0, -1.0, 1.1], "optB88-vdW": [-5.1, -1.9, 0.3], "RPBE": [-5.7, -2.4, -0.1], "range": [1.7, 1.4, 1.2], "range_without_RPBE": [1.1, 0.9, 0.8]}}}, "in_rev-vdW-DF2": {"apart": {"Ru(CH2CHCHCH2)(PhEt)*": "Ru to 5 Ru; C to 2 Ru (×2); C to 1 Ru (×3)", "O*": "O to 3 Ru"}, "along_the_path": {"before": {"eV_against_the_top_on_the_structures_mesh": -1.47, "parting_C7–H8_Å": 1.09, "forming_H8–O30_Å": 2.7, "bonded": "Ru to 5 Ru; C to 1 Ru (×4); C to 2 Ru; O to 3 Ru"}, "top": {"eV_against_the_top_on_the_structures_mesh": 0.0, "parting_C7–H8_Å": 1.48, "forming_H8–O30_Å": 1.29, "bonded": "Ru to 5 Ru; C to 1 Ru (×3); C to 2 Ru (×2); H to 1 Ru; O to 3 Ru"}, "after": {"eV_against_the_top_on_the_structures_mesh": -0.96, "parting_C7–H8_Å": 2.86, "forming_H8–O30_Å": 0.98, "bonded": "Ru to 5 Ru; C to 1 Ru (×3); C to 2 Ru (×2); O to 2 Ru"}}, "at_the_top": {"bonds_to_the_slab_Å": {"Ru1–Ru(s)": [2.62, 2.69, 2.69, 2.82, 2.9], "C2–Ru(s)": [2.27], "C5–Ru(s)": [2.12], "C7–Ru(s)": [2.13, 2.21], "C22–Ru(s)": [2.17, 2.5], "C24–Ru(s)": [2.18], "O30–Ru(s)": [2.08, 2.16, 2.21]}, "own_bonds_Å": {"C2–C5": 1.43, "C5–C7": 1.45, "Ru1–C9": 2.22, "C7–C9": 1.48, "C12–C16": 1.54, "Ru1–C19": 2.31, "C16–C19": 1.5, "Ru1–C20": 2.4, "C19–C20": 1.42, "C20–C22": 1.48, "C22–C24": 1.44, "Ru1–C26": 2.43, "C24–C26": 1.44, "Ru1–C28": 2.25, "C19–C28": 1.42, "C26–C28": 1.42}, "bader_charge_e": -0.86, "bader_charges_e": {"Ru1": 0.33, "C2": -0.18, "C5": -0.09, "C7": -0.4, "C9": -0.15, "C12": 0.03, "C16": 0.06, "C19": -0.04, "C20": -0.09, "C22": -0.15, "C24": -0.09, "C26": -0.07, "C28": -0.08, "O30": -0.9}, "work_function_eV": {"the_layer_alone": 5.87, "with_it": 4.86}, "wavenumbers_cm-1": "1644i 43 60 88 94 103 115 130 149 158 187 194 205 219 238 260 271 290 302 341 349 366 379 410 425 460 475 500 534 539 574 614 641 714 734 760 764 844 846 850 875 892 904 917 933 955 964 971 994 1002 1031 1032 1044 1081 1108 1125 1168 1171 1217 1231 1249 1279 1298 1339 1345 1358 1360 1396 1418 1418 1440 1441 1447 1462 1472 2682 2901 2916 2941 2960 2984 2997 3003 3026 3031 3040 3068 3079 3096 3096", "to_the_nearest_spectators_Å": ["H17–O(l) 2.36", "H17–O(l) 2.41", "H3–O(l) 2.44"]}}, "notes": ["Some of the clean face's values are from a cell of another width.", "The clean face's top is no saddle.", "The two faces' tops are bound in unlike ways, so their difference includes a change of path."], "notes_on_the_results": {"doubts": ["Ru(CH2CHCHCH2)(PhEt)* on the clean face has a ring that lies on the slab, and holds its Ru by only one carbon, so it's well on the way to splitting."]}, "run_times": ["a search for a fragment's layers with the learned potential PET-MAD (140 atoms): 4,876 s on 16 vCPUs (AMD EPYC).", "anneals by molecular dynamics, and relaxations with a learned potential, and not DFT (110 atoms): 48 s on one shared H100.", "relaxations with a learned potential, and not DFT (110 atoms): 1 s on one shared H100.", "rev-vdW-DF2 relaxation of a slab in our DFT code, 5 runs (110 atoms): 116 to 188 s each on 16 vCPUs (AMD EPYC, Intel Xeon).", "rev-vdW-DF2 single point on a slab in our DFT code, with a search for lower electronic states, 4 runs (110 to 140 atoms): 81 to 1,042 s each on 16 vCPUs (AMD EPYC).", "a search for a fragment's poses with the learned potential PET-MAD (129 atoms): 3,362 s on 16 vCPUs (Intel Xeon).", "a search for a step's saddles with the learned potential PET-MAD, 2 runs (130 to 140 atoms): 2,606 to 4,063 s each on 16 vCPUs (AMD EPYC, Intel Xeon).", "a search for a fragment's poses among spectators with the learned potential PET-MAD (139 atoms): 1,771 s on 16 vCPUs (Intel Xeon).", "rev-vdW-DF2 search for a saddle and its ends in our DFT code, with the learned potential PET-MAD choosing the steps (140 atoms): 2,056 s on 16 vCPUs (Intel Xeon).", "r²SCAN+rVV10 single point on a slab in our DFT code, with a search for lower electronic states, 2 runs (110 to 140 atoms): 335 to 350 s each on 16 vCPUs (AMD EPYC).", "optB88-vdW single point on a slab in our DFT code, with a search for lower electronic states, 2 runs (110 to 140 atoms): 87 to 96 s each on 16 vCPUs (AMD EPYC).", "RPBE single point on a slab in our DFT code, with a search for lower electronic states, 2 runs (110 to 140 atoms): 55 to 61 s each on 16 vCPUs (AMD EPYC).", "rev-vdW-DF2 force constants of an adsorbate by finite differences in our DFT code, 5 runs (140 atoms): 1,203 to 1,995 s each on 16 vCPUs (AMD EPYC, Intel Xeon)."]}